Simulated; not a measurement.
{"formula": "Rb2ScNpS4", "space_group": "P2/m", "property": "Bader charges", "method": {"name": "r²SCAN+rVV10, with Bader's analysis of the density", "program": "our DFT code", "known_error": "In our tests on over 100 crystals, our DFT code's and VASP's mean charges of an element differed by 0.01 e in the median, and by about 0.3 e at most, in perchlorates, where our DFT code's match a calculation with all the electrons."}, "notes": ["A Bader charge is not an oxidation state: in a salt it's usually smaller, and in an alloy it also counts how the atoms share the space.", "Our own script averages the atoms' charges, and gives any maximum of the density on a bond between two like atoms of a non-metal or metalloid to those atoms.", "The values leave out spin–orbit coupling.", "The remaining notes are on the crystal's structure and ground state.", "A partly filled 5f shell has several states in r²SCAN, and a calculation can end in one that is up to 0.1 eV per atom above the lowest, with another gap and another ranking of the magnetic orders.", "The ground state's moments on neptunium are the spins alone, without the orbital moments that spin–orbit coupling brings. The real moments on neptunium, and their order, may be quite different, or they may vanish.", "r²SCAN puts the filled 5f levels of neptunium too high and the empty ones too low, so the real gap may be much wider than r²SCAN's.", "r²SCAN+rVV10 can choose the wrong magnetic order, or give one to a crystal that really has none."], "structure": {"cell": {"a": 6.935, "b": 4.001, "c": 7.918, "beta": 106.84}, "sites": [["Rb", "1a", 0, 0, 0], ["Rb", "1e", 0.5, 0.5, 0], ["Sc", "1f", 0, 0.5, 0.5], ["Np", "1g", 0.5, 0, 0.5], ["S", "2m", 0.2139, 0, 0.687], ["S", "2n", 0.2515, 0.5, 0.307]], "relaxed_in": "r²SCAN+rVV10", "starting_structure": "a calculated one from the Alexandria database"}, "values": {"mean_charges_e": {"Rb": 0.79, "Sc": 1.89, "Np": 1.88, "S": -1.34}, "mean_basin_volumes_Å3": {"Rb": 26.9, "Sc": 10.8, "Np": 20.8, "S": 31.2}}, "ground_state": {"method": "r²SCAN+rVV10", "program": "our DFT code", "energy_above_hull_meV_per_atom": 21, "magnetic_order": "antiferromagnetic"}, "run_times": {"this_property": ["Our DFT code, r²SCAN+rVV10 single point with Bader charges (16 atoms, 100 k-points, spin-polarised): 20 min on 4 vCPUs (Intel Xeon)."]}}